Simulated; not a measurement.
{"formula": "TlCl", "space_group": "Pm-3m", "property": "the electronic and static permittivities, Born charges and optical vibrations at Γ", "method": {"name": "the dielectric response, starting from the crystal as relaxed in r²SCAN+rVV10", "program": "our DFT code", "run_in": "r²SCAN+rVV10", "as_run": ["Our DFT code calculated the response to a field by perturbation theory in r²SCAN, and the vibrations at Γ from displacements in r²SCAN+rVV10, for the relaxed crystal."], "by_quantity": ["birefringence: r²SCAN, of the electrons alone, at long wavelengths; in size", "electronic permittivity: r²SCAN", "refractive index: r²SCAN, of the electrons alone, at long wavelengths"], "in_general": "Perturbation theory gives the electronic permittivity and, except in most magnets, the Born charges. Where it can't take the ground state's functional, another stands in. Harmonic vibrations give the ions' part. Against measurements, r²SCAN's electronic permittivity was typically 5% off (HSE06's 2%), at worst 31% high or 66% low, and the top frequency 3%. Across 120 crystals, r²SCAN's static permittivity was typically 4% off below 20, and 21% above. Our DFT code gives the electrons' response and force constants. A repeat uses VASP. Our own scripts take slopes where runs give only forces or Berry phases, impose symmetry and sum rules, find the modes, and apply Gonze and Lee's formulas."}, "notes": ["Our DFT code calculated the response to a field by perturbation theory in r²SCAN, and the vibrations at Γ from displacements in r²SCAN+rVV10, for the relaxed crystal."], "values": {"electronic_permittivity": "5.11 (in r²SCAN)", "static_permittivity": 39.2, "refractive_index": "2.262 (in r²SCAN)", "birefringence": "0 (in r²SCAN)", "lowest_optical_vibration_at_Γ_in_cm⁻¹": 61, "highest_vibration_at_Γ_without_the_longitudinal_shift_in_cm⁻¹": 61, "highest_vibration_at_Γ_with_the_longitudinal_shift_in_cm⁻¹": 169}, "structure": {"cell": {"a": 3.794}, "sites": [["Tl", "1a", 0, 0, 0], ["Cl", "1b", 0.5, 0.5, 0.5]], "relaxed_in": "r²SCAN+rVV10", "starting_structure": "a measured one from the Crystallography Open Database"}, "notes_on_the_results": {"notes": ["Electronic permittivity ε∞, with the ions held: 5.11. Well below the gap and above the vibrations, the mean gives a refractive index of 2.262.", "Born charges in e, as means over directions: Tl +2.07, Cl −2.07.", "Static permittivity, with the ions free and the cell held: 39.2. The ions' part comes from the vibration at 61 cm⁻¹, whose kinetic energy is 85% Cl and 15% Tl.", "Optical vibrations at Γ, without the longitudinal shift, in cm⁻¹: 61* (×3). Those marked * are infrared-active. With the field that a long polar wave brings, the highest frequency in any direction is 169 cm⁻¹."]}, "run_times": {"this_calculation": ["Our DFT code, r²SCAN+rVV10 finite-difference Γ-point phonons with their ground state (2 atoms, 256 k-points): 8 s on 4 vCPUs (AMD EPYC).", "Our DFT code, r²SCAN DFPT permittivity and Born charges with their ground state (2 atoms, 256 k-points, 256-point k-mesh for the field's response in a reduced basis): 18 s on 4 vCPUs (AMD EPYC).", "Together these used 1.7 vCPU-minutes."]}}